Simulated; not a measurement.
{"material": "amorphous Zr₀.₉La₀.₁O₁.₆₇N₀.₁₉ on GaN", "family": "amorphous insulators on GaN and silicon carbide", "design": {"channel": "GaN", "host": "Zr", "guest": "La", "share": 0.1, "nitrogen": 0.1}, "what": "one periodic stack of amorphous Zr₀.₉La₀.₁O₁.₆₇N₀.₁₉ and GaN(0001), with two interfaces", "formula": "Ga120La4Zr33H18N128O69", "method": "Quenched from the melt with the learned potential PET-MAD, and partly relaxed in r²SCAN with the channel's inner planes held. The barriers use this stack's line-up, HSE06 edges for the channel, and dielectric-dependent PBE0 edges for the vibrating glass. The channel is two mirrored halves, whose backs are capped with hydrogen and face each other across a gap.", "check_against_measurements": {"summary": "Barriers for holes were compared with 18 photoemission values from three groups, mostly of simple oxides on GaN. A change of insulator within one group's values was 0.63 eV off, against 1.03 eV for predicting no change, but among the metal oxides alone it was hardly better than predicting no change. Barriers for electrons failed the same check (1.6 eV off, no better than no change), and oxynitrides, the interface's own dipole and the other properties are unchecked.", "properties": {"barrier for holes": {"bar": "missed, with an error in a change of 0.63 eV, where 0.5 was allowed and predicting no change gives 1.03", "least_change_taken_as_resolved": "0.65 eV"}}, "failed": {"barrier for electrons": "an error in a change of 1.63 eV, against a bar of 0.50 and 1.60 for predicting no change"}}, "known_limit": "Against 12 measured cases on GaN and SiC, ten of this method's conduction edges were within about 0.8 eV, as often high as low. MgO's was about 3 eV too low, and that of an oxide of Al and Ti 1.5 eV too high. So a change in the barrier for electrons between insulators was no better than predicting none.", "caveats": ["By our own rule, a cell is partly crystallised if its cations' strongest Bragg peak is over half a perfect crystal's. Glassy ones have 0.15 to 0.4 of it, and some lie between.", "The hybrid's gaps of these glasses can miss those of real films by about 2 eV either way. Silica's is 9.9 eV against a measured 8.9 (Afanas'ev and Stesmans, 2000), and MgO's barriers on GaN are 2.3 eV for holes and 0.1 for electrons, against a measured 1.2 and 2.8 (Supardan and colleagues, 2019)."], "against_photoemission": "This very pair wasn't compared. In the check's ZrO₂ on GaN, the insulator's conduction edge over the channel's valence edge is 0.32 eV below one group's measured value, and the barrier for holes is 0.75 eV above one group's measured value. Nitrogen moves the valence edge, and this design may miss by another amount.", "quench_ps": 13.8, "partly_crystallised": false, "strongest_bragg_peak_of_the_cations": 0.249, "barriers_ev": {"electrons": 1.154, "holes": 0.595}, "r2scan_gap_at_one_k_point_ev": 2.337, "largest_force_left_ev_angstrom": 0.202, "structure_from_learned_potential": {"lattice_angstrom": [[9.567, 5.524, 0.0], [-9.567, 5.524, 0.0], [0.0, 0.0, 45.114]], "sites_fractional": [["Ga", 0.9997, 0.5033, 0.6234], ["Ga", 0.1666, 0.837, 0.6207], ["Ga", 0.9984, 0.0033, 0.6229], ["Ga", 0.1667, 0.338, 0.6213], ["Ga", 0.3318, 0.6668, 0.6214], ["Ga", 0.3338, 0.1703, 0.6204], ["Ga", 0.4994, 0.5006, 0.621], ["Ga", 0.6654, 0.835, 0.62], ["Ga", 0.4962, 0.0017, 0.6203], ["Ga", 0.6672, 0.3357, 0.6218], ["Ga", 0.8331, 0.6715, 0.6229], ["Ga", 0.8323, 0.1689, 0.6219], ["N", 0.1655, 0.6681, 0.6083], ["N", 0.331, 0.0015, 0.6063], ["N", 0.1641, 0.1691, 0.6081], ["N", 0.3335, 0.5023, 0.6074], ["N", 0.4977, 0.834, 0.6074], ["N", 0.5016, 0.3347, 0.6069], ["N", 0.6672, 0.6689, 0.6075], ["N", 0.8329, 0.0028, 0.6078], ["N", 0.665, 0.1679, 0.6078], ["N", 0.8347, 0.505, 0.6085], ["N", 0.9991, 0.8377, 0.6082], ["N", 0.9991, 0.3376, 0.608], ["Ga", 0.1662, 0.6664, 0.5646], ["Ga", 0.333, 0.0001, 0.5637], ["Ga", 0.1659, 0.1667, 0.5645], ["Ga", 0.3335, 0.5002, 0.5642], ["Ga", 0.4995, 0.8332, 0.5641], ["Ga", 0.5006, 0.3334, 0.564], ["Ga", 0.6671, 0.6667, 0.5643], ["Ga", 0.8339, 0.0008, 0.5644], ["Ga", 0.6666, 0.1671, 0.5644], ["Ga", 0.8339, 0.5009, 0.5649], ["Ga", 0.9995, 0.834, 0.5646], ["Ga", 0.9999, 0.3343, 0.5646], ["N", 0.0, 0.5, 0.5502], ["N", 0.1667, 0.8333, 0.5502], ["N", 0.0, 0.0, 0.5502], ["N", 0.1667, 0.3333, 0.5502], ["N", 0.3333, 0.6667, 0.5502], ["N", 0.3333, 0.1667, 0.5502], ["N", 0.5, 0.5, 0.5502], ["N", 0.6667, 0.8333, 0.5502], ["N", 0.5, 0.0, 0.5502], ["N", 0.6667, 0.3333, 0.5502], ["N", 0.8333, 0.6667, 0.5502], ["N", 0.8333, 0.1667, 0.5502], ["Ga", 0.0, 0.5, 0.5068], ["Ga", 0.1667, 0.8333, 0.5068], ["Ga", 0.0, 0.0, 0.5068], ["Ga", 0.1667, 0.3333, 0.5068], ["Ga", 0.3333, 0.6667, 0.5068], ["Ga", 0.3333, 0.1667, 0.5068], ["Ga", 0.5, 0.5, 0.5068], ["Ga", 0.6667, 0.8333, 0.5068], ["Ga", 0.5, 0.0, 0.5068], ["Ga", 0.6667, 0.3333, 0.5068], ["Ga", 0.8333, 0.6667, 0.5068], ["Ga", 0.8333, 0.1667, 0.5068], ["N", 0.1667, 0.6667, 0.4926], ["N", 0.3333, 1.0, 0.4926], ["N", 0.1667, 0.1667, 0.4926], ["N", 0.3333, 0.5, 0.4926], ["N", 0.5, 0.8333, 0.4926], ["N", 0.5, 0.3333, 0.4926], ["N", 0.6667, 0.6667, 0.4926], ["N", 0.8333, 1.0, 0.4926], ["N", 0.6667, 0.1667, 0.4926], ["N", 0.8333, 0.5, 0.4926], ["N", 0.0, 0.8333, 0.4926], ["N", 1.0, 0.3333, 0.4926], ["Ga", 0.1667, 0.6667, 0.4492], ["Ga", 0.3333, 1.0, 0.4492], ["Ga", 0.1667, 0.1667, 0.4492], ["Ga", 0.3333, 0.5, 0.4492], ["Ga", 0.5, 0.8333, 0.4492], ["Ga", 0.5, 0.3333, 0.4492], ["Ga", 0.6667, 0.6667, 0.4492], ["Ga", 0.8333, 1.0, 0.4492], ["Ga", 0.6667, 0.1667, 0.4492], ["Ga", 0.8333, 0.5, 0.4492], ["Ga", 0.0, 0.8333, 0.4492], ["Ga", 1.0, 0.3333, 0.4492], ["N", 0.0, 0.5, 0.435], ["N", 0.1667, 0.8333, 0.435], ["N", 0.0, 0.0, 0.435], ["N", 0.1667, 0.3333, 0.435], ["N", 0.3333, 0.6667, 0.435], ["N", 0.3333, 0.1667, 0.435], ["N", 0.5, 0.5, 0.435], ["N", 0.6667, 0.8333, 0.435], ["N", 0.5, 0.0, 0.435], ["N", 0.6667, 0.3333, 0.435], ["N", 0.8333, 0.6667, 0.435], ["N", 0.8333, 0.1667, 0.435], ["Ga", 0.0, 0.5, 0.3916], ["Ga", 0.1667, 0.8333, 0.3916], ["Ga", 0.0, 0.0, 0.3916], ["Ga", 0.1667, 0.3333, 0.3916], ["Ga", 0.3333, 0.6667, 0.3916], ["Ga", 0.3333, 0.1667, 0.3916], ["Ga", 0.5, 0.5, 0.3916], ["Ga", 0.6667, 0.8333, 0.3916], ["Ga", 0.5, 0.0, 0.3916], ["Ga", 0.6667, 0.3333, 0.3916], ["Ga", 0.8333, 0.6667, 0.3916], ["Ga", 0.8333, 0.1667, 0.3916], ["N", 0.1667, 0.6667, 0.3775], ["N", 0.3333, 1.0, 0.3775], ["N", 0.1667, 0.1667, 0.3775], ["N", 0.3333, 0.5, 0.3775], ["N", 0.5, 0.8333, 0.3775], ["N", 0.5, 0.3333, 0.3775], ["N", 0.6667, 0.6667, 0.3775], ["N", 0.8333, 1.0, 0.3775], ["N", 0.6667, 0.1667, 0.3775], ["N", 0.8333, 0.5, 0.3775], ["N", 0.0, 0.8333, 0.3775], ["N", 1.0, 0.3333, 0.3775], ["H", 0.3333, 1.0, 0.3548], ["H", 0.1667, 0.1667, 0.3548], ["H", 0.3333, 0.5, 0.3548], ["H", 0.5, 0.8333, 0.3548], ["H", 0.6667, 0.6667, 0.3548], ["H", 0.6667, 0.1667, 0.3548], ["H", 0.8333, 0.5, 0.3548], ["H", 0.0, 0.8333, 0.3548], ["H", 1.0, 0.3333, 0.3548], ["Ga", 0.9987, 0.4962, 0.0008], ["Ga", 0.1622, 0.8277, 0.0008], ["Ga", 0.9981, 0.9955, 0.0017], ["Ga", 0.162, 0.3264, 0.9982], ["Ga", 0.3352, 0.6669, 0.9997], ["Ga", 0.3314, 0.1623, 0.9993], ["Ga", 0.5016, 0.4988, 0.999], ["Ga", 0.6661, 0.83, 0.0002], ["Ga", 0.4977, 0.9968, 0.0002], ["Ga", 0.6674, 0.3333, 0.9971], ["Ga", 0.8271, 0.6602, 0.0013], ["Ga", 0.8354, 0.1616, 1.0], ["N", 0.1677, 0.6648, 0.0142], ["N", 0.3299, 0.9957, 0.0143], ["N", 0.1655, 0.1636, 0.0141], ["N", 0.3316, 0.4957, 0.0126], ["N", 0.4996, 0.832, 0.0142], ["N", 0.5004, 0.3309, 0.0129], ["N", 0.663, 0.6624, 0.0149], ["N", 0.8314, 0.9951, 0.0148], ["N", 0.6676, 0.1661, 0.0123], ["N", 0.8313, 0.4957, 0.014], ["N", 0.9958, 0.8272, 0.0146], ["N", 0.9992, 0.3287, 0.0144], ["Ga", 0.1673, 0.6666, 0.0576], ["Ga", 0.333, 0.9997, 0.0575], ["Ga", 0.1671, 0.167, 0.0574], ["Ga", 0.3331, 0.4991, 0.0567], ["Ga", 0.4999, 0.8332, 0.0575], ["Ga", 0.5006, 0.3333, 0.0567], ["Ga", 0.6659, 0.666, 0.0578], ["Ga", 0.8328, 0.9994, 0.0578], ["Ga", 0.6671, 0.1674, 0.0567], ["Ga", 0.8327, 0.4988, 0.0574], ["Ga", 0.9996, 0.8325, 0.0579], ["Ga", 0.0003, 0.3325, 0.0575], ["N", 0.0, 0.5, 0.0718], ["N", 0.1667, 0.8333, 0.0718], ["N", 0.0, 0.0, 0.0718], ["N", 0.1667, 0.3333, 0.0718], ["N", 0.3333, 0.6667, 0.0718], ["N", 0.3333, 0.1667, 0.0718], ["N", 0.5, 0.5, 0.0718], ["N", 0.6667, 0.8333, 0.0718], ["N", 0.5, 0.0, 0.0718], ["N", 0.6667, 0.3333, 0.0718], ["N", 0.8333, 0.6667, 0.0718], ["N", 0.8333, 0.1667, 0.0718], ["Ga", 0.0, 0.5, 0.1151], ["Ga", 0.1667, 0.8333, 0.1151], ["Ga", 0.0, 0.0, 0.1151], ["Ga", 0.1667, 0.3333, 0.1151], ["Ga", 0.3333, 0.6667, 0.1151], ["Ga", 0.3333, 0.1667, 0.1151], ["Ga", 0.5, 0.5, 0.1151], ["Ga", 0.6667, 0.8333, 0.1151], ["Ga", 0.5, 0.0, 0.1151], ["Ga", 0.6667, 0.3333, 0.1151], ["Ga", 0.8333, 0.6667, 0.1151], ["Ga", 0.8333, 0.1667, 0.1151], ["N", 0.1667, 0.6667, 0.1293], ["N", 0.3333, 1.0, 0.1293], ["N", 0.1667, 0.1667, 0.1293], ["N", 0.3333, 0.5, 0.1293], ["N", 0.5, 0.8333, 0.1293], ["N", 0.5, 0.3333, 0.1293], ["N", 0.6667, 0.6667, 0.1293], ["N", 0.8333, 1.0, 0.1293], ["N", 0.6667, 0.1667, 0.1293], ["N", 0.8333, 0.5, 0.1293], ["N", 0.0, 0.8333, 0.1293], ["N", 1.0, 0.3333, 0.1293], ["Ga", 0.1667, 0.6667, 0.1727], ["Ga", 0.3333, 1.0, 0.1727], ["Ga", 0.1667, 0.1667, 0.1727], ["Ga", 0.3333, 0.5, 0.1727], ["Ga", 0.5, 0.8333, 0.1727], ["Ga", 0.5, 0.3333, 0.1727], ["Ga", 0.6667, 0.6667, 0.1727], ["Ga", 0.8333, 1.0, 0.1727], ["Ga", 0.6667, 0.1667, 0.1727], ["Ga", 0.8333, 0.5, 0.1727], ["Ga", 0.0, 0.8333, 0.1727], ["Ga", 1.0, 0.3333, 0.1727], ["N", 0.0, 0.5, 0.1869], ["N", 0.1667, 0.8333, 0.1869], ["N", 0.0, 0.0, 0.1869], ["N", 0.1667, 0.3333, 0.1869], ["N", 0.3333, 0.6667, 0.1869], ["N", 0.3333, 0.1667, 0.1869], ["N", 0.5, 0.5, 0.1869], ["N", 0.6667, 0.8333, 0.1869], ["N", 0.5, 0.0, 0.1869], ["N", 0.6667, 0.3333, 0.1869], ["N", 0.8333, 0.6667, 0.1869], ["N", 0.8333, 0.1667, 0.1869], ["Ga", 0.0, 0.5, 0.2303], ["Ga", 0.1667, 0.8333, 0.2303], ["Ga", 0.0, 0.0, 0.2303], ["Ga", 0.1667, 0.3333, 0.2303], ["Ga", 0.3333, 0.6667, 0.2303], ["Ga", 0.3333, 0.1667, 0.2303], ["Ga", 0.5, 0.5, 0.2303], ["Ga", 0.6667, 0.8333, 0.2303], ["Ga", 0.5, 0.0, 0.2303], ["Ga", 0.6667, 0.3333, 0.2303], ["Ga", 0.8333, 0.6667, 0.2303], ["Ga", 0.8333, 0.1667, 0.2303], ["N", 0.1667, 0.6667, 0.2445], ["N", 0.3333, 1.0, 0.2445], ["N", 0.1667, 0.1667, 0.2445], ["N", 0.3333, 0.5, 0.2445], ["N", 0.5, 0.8333, 0.2445], ["N", 0.5, 0.3333, 0.2445], ["N", 0.6667, 0.6667, 0.2445], ["N", 0.8333, 1.0, 0.2445], ["N", 0.6667, 0.1667, 0.2445], ["N", 0.8333, 0.5, 0.2445], ["N", 0.0, 0.8333, 0.2445], ["N", 1.0, 0.3333, 0.2445], ["H", 0.3333, 1.0, 0.2671], ["H", 0.1667, 0.1667, 0.2671], ["H", 0.3333, 0.5, 0.2671], ["H", 0.5, 0.8333, 0.2671], ["H", 0.6667, 0.6667, 0.2671], ["H", 0.6667, 0.1667, 0.2671], ["H", 0.8333, 0.5, 0.2671], ["H", 0.0, 0.8333, 0.2671], ["H", 1.0, 0.3333, 0.2671], ["O", 0.8346, 0.1845, 0.6624], ["N", 0.6768, 0.94, 0.7793], ["O", 0.1251, 0.6187, 0.7168], ["O", 0.3335, 0.6632, 0.6634], ["O", 0.7336, 0.5099, 0.8379], ["N", 0.8893, 0.8169, 0.7756], ["Zr", 0.6251, 0.4649, 0.6891], ["Zr", 0.9957, 0.1331, 0.9324], ["O", 0.6922, 0.3519, 0.6631], ["Zr", 0.4921, 0.8362, 0.6863], ["O", 0.4968, 0.8327, 0.8342], ["N", 0.3305, 0.1581, 0.9571], ["Zr", 0.0757, 0.703, 0.8812], ["O", 0.4127, 0.5195, 0.8257], ["N", 0.1548, 0.3137, 0.9546], ["N", 0.5198, 0.3132, 0.7216], ["O", 0.9257, 0.0403, 0.7208], ["Zr", 0.6909, 0.5015, 0.9259], ["O", 0.5897, 0.6202, 0.7706], ["Zr", 0.4762, 0.9155, 0.8737], ["O", 0.1624, 0.8401, 0.6623], ["O", 0.3408, 0.9662, 0.8201], ["O", 0.0947, 0.3485, 0.843], ["La", 0.3164, 0.3621, 0.8646], ["O", 0.6419, 0.647, 0.902], ["Zr", 0.9726, 0.3098, 0.8032], ["O", 0.4854, 0.9981, 0.9592], ["Zr", 0.0744, 0.9326, 0.7506], ["O", 0.6581, 0.8399, 0.6616], ["O", 0.0771, 0.5191, 0.9008], ["Zr", 0.3546, 0.1441, 0.8075], ["O", 0.6817, 0.3489, 0.955], ["O", 0.0839, 0.5014, 0.7899], ["O", 0.2177, 0.1096, 0.7719], ["O", 0.6026, 0.0882, 0.8492], ["O", 0.8407, 0.3173, 0.8332], ["O", 0.5115, 0.4994, 0.9562], ["O", 0.9497, 0.1263, 0.784], ["O", 0.2811, 0.7608, 0.8728], ["Zr", 0.3468, 0.3246, 0.9345], ["Zr", 0.8228, 0.9119, 0.8058], ["Zr", 0.3428, 0.2785, 0.7412], ["O", 0.6574, 0.896, 0.7183], ["O", 0.0198, 0.497, 0.9611], ["O", 0.2107, 0.1343, 0.8388], ["Zr", 0.522, 0.6969, 0.9297], ["O", 0.6504, 0.8068, 0.9603], ["La", 0.6868, 0.1617, 0.9282], ["O", 0.3848, 0.6768, 0.7197], ["O", 0.5696, 0.8645, 0.9042], ["O", 0.9214, 0.7932, 0.7178], ["O", 0.329, 0.155, 0.6605], ["O", 0.4108, 0.9234, 0.714], ["Zr", 0.3124, 0.0085, 0.6869], ["Zr", 0.0826, 0.0026, 0.8698], ["O", 0.8473, 0.1428, 0.959], ["Zr", 0.9566, 0.3645, 0.8725], ["Zr", 0.6254, 0.2645, 0.7591], ["O", 0.1471, 0.83, 0.9589], ["Zr", 0.2064, 0.5097, 0.6958], ["O", 0.261, 0.3771, 0.7182], ["O", 0.9178, 0.9197, 0.9036], ["O", 0.5864, 0.214, 0.8054], ["O", 0.0041, 0.515, 0.6658], ["O", 0.8075, 0.2534, 0.773], ["O", 0.4657, 0.9786, 0.6611], ["La", 0.952, 0.6362, 0.8087], ["O", 0.8136, 0.6536, 0.9598], ["Zr", 0.9699, 0.8103, 0.9358], ["O", 0.1268, 0.8013, 0.771], ["Zr", 0.8018, 0.0917, 0.7488], ["O", 0.4756, 0.3146, 0.8385], ["N", 0.002, 0.7993, 0.852], ["O", 0.9882, 0.9809, 0.9602], ["O", 0.9139, 0.2061, 0.9011], ["N", 0.8799, 0.6457, 0.9033], ["O", 0.7122, 0.1921, 0.7226], ["Zr", 0.0841, 0.1875, 0.6932], ["O", 0.4565, 0.3347, 0.7802], ["O", 0.6574, 0.6523, 0.712], ["O", 0.501, 0.3624, 0.9045], ["O", 0.7596, 0.3396, 0.8889], ["O", 0.174, 0.1832, 0.9021], ["Zr", 0.5377, 0.7578, 0.7549], ["O", 0.1659, 0.3488, 0.6625], ["Zr", 0.3236, 0.9941, 0.937], ["Zr", 0.8047, 0.8571, 0.6924], ["O", 0.3363, 0.5019, 0.9104], ["O", 0.4563, 0.0545, 0.9019], ["O", 0.4618, 0.069, 0.7648], ["O", 0.2013, 0.1095, 0.7139], ["O", 0.3417, 0.6618, 0.9574], ["Zr", 0.2672, 0.7819, 0.7439], ["O", 0.1522, 0.9031, 0.9039], ["O", 0.7424, 0.4889, 0.776], ["O", 0.7055, 0.7215, 0.8279], ["O", 0.0405, 0.5699, 0.847], ["N", 0.3886, 0.7731, 0.7776], ["Zr", 0.8002, 0.7475, 0.8703], ["O", 0.9783, 0.0094, 0.6649], ["O", 0.5077, 0.487, 0.6607], ["O", 0.8994, 0.9697, 0.8479], ["O", 0.8248, 0.5196, 0.7128], ["La", 0.2805, 0.6374, 0.8245], ["Zr", 0.5224, 0.9856, 0.8042], ["Zr", 0.7673, 0.6414, 0.7479], ["O", 0.0104, 0.3226, 0.709], ["Zr", 0.0059, 0.6883, 0.692], ["O", 0.1638, 0.8677, 0.7171], ["Zr", 0.5775, 0.5074, 0.8108], ["Zr", 0.8366, 0.3209, 0.6899], ["O", 0.8416, 0.6904, 0.6645], ["Zr", 0.1697, 0.5007, 0.9378], ["Zr", 0.6513, 0.2956, 0.8494]]}, "structure_after_r2scan": {"lattice_angstrom": [[9.567, 5.524, 0.0], [-9.567, 5.524, 0.0], [0.0, 0.0, 45.114]], "sites_fractional": [["Ga", 0.9992, 0.5024, 0.6226], ["Ga", 0.1665, 0.8358, 0.6211], ["Ga", 0.9994, 0.0031, 0.6228], ["Ga", 0.167, 0.3366, 0.6214], ["Ga", 0.3324, 0.6659, 0.6221], ["Ga", 0.3327, 0.1681, 0.6224], ["Ga", 0.4979, 0.4995, 0.6217], ["Ga", 0.6665, 0.8347, 0.6205], ["Ga", 0.4963, 0.0005, 0.6211], ["Ga", 0.6668, 0.3348, 0.6228], ["Ga", 0.833, 0.6691, 0.6229], ["Ga", 0.8313, 0.1675, 0.6213], ["N", 0.1666, 0.6679, 0.6083], ["N", 0.3314, 0.0012, 0.607], ["N", 0.1655, 0.1685, 0.6082], ["N", 0.3333, 0.5018, 0.6073], ["N", 0.4982, 0.8335, 0.6077], ["N", 0.5002, 0.333, 0.6079], ["N", 0.6668, 0.6676, 0.6078], ["N", 0.8336, 0.0021, 0.6076], ["N", 0.6635, 0.1672, 0.6079], ["N", 0.8333, 0.5028, 0.6081], ["N", 0.9988, 0.8361, 0.6084], ["N", 0.9994, 0.3363, 0.6079], ["Ga", 0.1666, 0.6665, 0.5646], ["Ga", 0.3331, 0.0004, 0.5642], ["Ga", 0.1665, 0.1667, 0.5647], ["Ga", 0.3336, 0.5003, 0.5643], ["Ga", 0.4995, 0.8332, 0.5644], ["Ga", 0.5001, 0.3329, 0.5647], ["Ga", 0.667, 0.6664, 0.5646], ["Ga", 0.8339, 0.0005, 0.5644], ["Ga", 0.6661, 0.167, 0.5645], ["Ga", 0.8333, 0.5004, 0.5648], ["Ga", 0.9994, 0.8337, 0.5648], ["Ga", 0.0001, 0.3341, 0.5646], ["N", 0.0, 0.5, 0.5502], ["N", 0.1667, 0.8333, 0.5502], ["N", 0.0, 0.0, 0.5502], ["N", 0.1667, 0.3333, 0.5502], ["N", 0.3333, 0.6667, 0.5502], ["N", 0.3333, 0.1667, 0.5502], ["N", 0.5, 0.5, 0.5502], ["N", 0.6667, 0.8333, 0.5502], ["N", 0.5, 0.0, 0.5502], ["N", 0.6667, 0.3333, 0.5502], ["N", 0.8333, 0.6667, 0.5502], ["N", 0.8333, 0.1667, 0.5502], ["Ga", 0.0, 0.5, 0.5068], ["Ga", 0.1667, 0.8333, 0.5068], ["Ga", 0.0, 0.0, 0.5068], ["Ga", 0.1667, 0.3333, 0.5068], ["Ga", 0.3333, 0.6667, 0.5068], ["Ga", 0.3333, 0.1667, 0.5068], ["Ga", 0.5, 0.5, 0.5068], ["Ga", 0.6667, 0.8333, 0.5068], ["Ga", 0.5, 0.0, 0.5068], ["Ga", 0.6667, 0.3333, 0.5068], ["Ga", 0.8333, 0.6667, 0.5068], ["Ga", 0.8333, 0.1667, 0.5068], ["N", 0.1667, 0.6667, 0.4926], ["N", 0.3333, 1.0, 0.4926], ["N", 0.1667, 0.1667, 0.4926], ["N", 0.3333, 0.5, 0.4926], ["N", 0.5, 0.8333, 0.4926], ["N", 0.5, 0.3333, 0.4926], ["N", 0.6667, 0.6667, 0.4926], ["N", 0.8333, 1.0, 0.4926], ["N", 0.6667, 0.1667, 0.4926], ["N", 0.8333, 0.5, 0.4926], ["N", 0.0, 0.8333, 0.4926], ["N", 1.0, 0.3333, 0.4926], ["Ga", 0.1667, 0.6667, 0.4492], ["Ga", 0.3333, 1.0, 0.4492], ["Ga", 0.1667, 0.1667, 0.4492], ["Ga", 0.3333, 0.5, 0.4492], ["Ga", 0.5, 0.8333, 0.4492], ["Ga", 0.5, 0.3333, 0.4492], ["Ga", 0.6667, 0.6667, 0.4492], ["Ga", 0.8333, 1.0, 0.4492], ["Ga", 0.6667, 0.1667, 0.4492], ["Ga", 0.8333, 0.5, 0.4492], ["Ga", 0.0, 0.8333, 0.4492], ["Ga", 1.0, 0.3333, 0.4492], ["N", 0.0, 0.5, 0.435], ["N", 0.1667, 0.8333, 0.435], ["N", 0.0, 0.0, 0.435], ["N", 0.1667, 0.3333, 0.435], ["N", 0.3333, 0.6667, 0.435], ["N", 0.3333, 0.1667, 0.435], ["N", 0.5, 0.5, 0.435], ["N", 0.6667, 0.8333, 0.435], ["N", 0.5, 0.0, 0.435], ["N", 0.6667, 0.3333, 0.435], ["N", 0.8333, 0.6667, 0.435], ["N", 0.8333, 0.1667, 0.435], ["Ga", 0.0, 0.5, 0.3916], ["Ga", 0.1667, 0.8333, 0.3916], ["Ga", 0.0, 0.0, 0.3916], ["Ga", 0.1667, 0.3333, 0.3916], ["Ga", 0.3333, 0.6667, 0.3916], ["Ga", 0.3333, 0.1667, 0.3916], ["Ga", 0.5, 0.5, 0.3916], ["Ga", 0.6667, 0.8333, 0.3916], ["Ga", 0.5, 0.0, 0.3916], ["Ga", 0.6667, 0.3333, 0.3916], ["Ga", 0.8333, 0.6667, 0.3916], ["Ga", 0.8333, 0.1667, 0.3916], ["N", 0.1667, 0.6667, 0.3775], ["N", 0.3333, 1.0, 0.3775], ["N", 0.1667, 0.1667, 0.3775], ["N", 0.3333, 0.5, 0.3775], ["N", 0.5, 0.8333, 0.3775], ["N", 0.5, 0.3333, 0.3775], ["N", 0.6667, 0.6667, 0.3775], ["N", 0.8333, 1.0, 0.3775], ["N", 0.6667, 0.1667, 0.3775], ["N", 0.8333, 0.5, 0.3775], ["N", 0.0, 0.8333, 0.3775], ["N", 1.0, 0.3333, 0.3775], ["H", 0.3333, 1.0, 0.3548], ["H", 0.1667, 0.1667, 0.3548], ["H", 0.3333, 0.5, 0.3548], ["H", 0.5, 0.8333, 0.3548], ["H", 0.6667, 0.6667, 0.3548], ["H", 0.6667, 0.1667, 0.3548], ["H", 0.8333, 0.5, 0.3548], ["H", 0.0, 0.8333, 0.3548], ["H", 1.0, 0.3333, 0.3548], ["Ga", 0.0013, 0.4981, 0.0005], ["Ga", 0.1647, 0.8303, 0.001], ["Ga", 0.0004, 0.9978, 0.0017], ["Ga", 0.1642, 0.3284, 0.9982], ["Ga", 0.3363, 0.6681, 0.9995], ["Ga", 0.3337, 0.1645, 0.9996], ["Ga", 0.5038, 0.5013, 0.9995], ["Ga", 0.6672, 0.8313, 0.0004], ["Ga", 0.5009, 0.9992, 0.0002], ["Ga", 0.6699, 0.3353, 0.9974], ["Ga", 0.8308, 0.664, 0.0014], ["Ga", 0.8371, 0.1631, 0.9994], ["N", 0.1695, 0.6666, 0.0142], ["N", 0.3329, 0.9978, 0.0145], ["N", 0.1675, 0.1656, 0.0144], ["N", 0.3337, 0.498, 0.0128], ["N", 0.5006, 0.8332, 0.0143], ["N", 0.5032, 0.3333, 0.0132], ["N", 0.666, 0.6646, 0.0151], ["N", 0.8331, 0.997, 0.0147], ["N", 0.6704, 0.1684, 0.0125], ["N", 0.8342, 0.4985, 0.0139], ["N", 0.9985, 0.8301, 0.0149], ["N", 0.0006, 0.33, 0.0143], ["Ga", 0.1674, 0.6668, 0.0574], ["Ga", 0.3333, 1.0, 0.0575], ["Ga", 0.1672, 0.1673, 0.0574], ["Ga", 0.3332, 0.4994, 0.0567], ["Ga", 0.4998, 0.8332, 0.0574], ["Ga", 0.5009, 0.3335, 0.0568], ["Ga", 0.6662, 0.6662, 0.0578], ["Ga", 0.833, 0.9998, 0.0577], ["Ga", 0.6677, 0.1676, 0.0566], ["Ga", 0.8331, 0.4993, 0.0572], ["Ga", 0.9998, 0.8328, 0.0579], ["Ga", 0.0004, 0.3325, 0.0572], ["N", 0.0, 0.5, 0.0718], ["N", 0.1667, 0.8333, 0.0718], ["N", 0.0, 0.0, 0.0718], ["N", 0.1667, 0.3333, 0.0718], ["N", 0.3333, 0.6667, 0.0718], ["N", 0.3333, 0.1667, 0.0718], ["N", 0.5, 0.5, 0.0718], ["N", 0.6667, 0.8333, 0.0718], ["N", 0.5, 0.0, 0.0718], ["N", 0.6667, 0.3333, 0.0718], ["N", 0.8333, 0.6667, 0.0718], ["N", 0.8333, 0.1667, 0.0718], ["Ga", 0.0, 0.5, 0.1151], ["Ga", 0.1667, 0.8333, 0.1151], ["Ga", 0.0, 0.0, 0.1151], ["Ga", 0.1667, 0.3333, 0.1151], ["Ga", 0.3333, 0.6667, 0.1151], ["Ga", 0.3333, 0.1667, 0.1151], ["Ga", 0.5, 0.5, 0.1151], ["Ga", 0.6667, 0.8333, 0.1151], ["Ga", 0.5, 0.0, 0.1151], ["Ga", 0.6667, 0.3333, 0.1151], ["Ga", 0.8333, 0.6667, 0.1151], ["Ga", 0.8333, 0.1667, 0.1151], ["N", 0.1667, 0.6667, 0.1293], ["N", 0.3333, 1.0, 0.1293], ["N", 0.1667, 0.1667, 0.1293], ["N", 0.3333, 0.5, 0.1293], ["N", 0.5, 0.8333, 0.1293], ["N", 0.5, 0.3333, 0.1293], ["N", 0.6667, 0.6667, 0.1293], ["N", 0.8333, 1.0, 0.1293], ["N", 0.6667, 0.1667, 0.1293], ["N", 0.8333, 0.5, 0.1293], ["N", 0.0, 0.8333, 0.1293], ["N", 1.0, 0.3333, 0.1293], ["Ga", 0.1667, 0.6667, 0.1727], ["Ga", 0.3333, 1.0, 0.1727], ["Ga", 0.1667, 0.1667, 0.1727], ["Ga", 0.3333, 0.5, 0.1727], ["Ga", 0.5, 0.8333, 0.1727], ["Ga", 0.5, 0.3333, 0.1727], ["Ga", 0.6667, 0.6667, 0.1727], ["Ga", 0.8333, 1.0, 0.1727], ["Ga", 0.6667, 0.1667, 0.1727], ["Ga", 0.8333, 0.5, 0.1727], ["Ga", 0.0, 0.8333, 0.1727], ["Ga", 1.0, 0.3333, 0.1727], ["N", 0.0, 0.5, 0.1869], ["N", 0.1667, 0.8333, 0.1869], ["N", 0.0, 0.0, 0.1869], ["N", 0.1667, 0.3333, 0.1869], ["N", 0.3333, 0.6667, 0.1869], ["N", 0.3333, 0.1667, 0.1869], ["N", 0.5, 0.5, 0.1869], ["N", 0.6667, 0.8333, 0.1869], ["N", 0.5, 0.0, 0.1869], ["N", 0.6667, 0.3333, 0.1869], ["N", 0.8333, 0.6667, 0.1869], ["N", 0.8333, 0.1667, 0.1869], ["Ga", 0.0, 0.5, 0.2303], ["Ga", 0.1667, 0.8333, 0.2303], ["Ga", 0.0, 0.0, 0.2303], ["Ga", 0.1667, 0.3333, 0.2303], ["Ga", 0.3333, 0.6667, 0.2303], ["Ga", 0.3333, 0.1667, 0.2303], ["Ga", 0.5, 0.5, 0.2303], ["Ga", 0.6667, 0.8333, 0.2303], ["Ga", 0.5, 0.0, 0.2303], ["Ga", 0.6667, 0.3333, 0.2303], ["Ga", 0.8333, 0.6667, 0.2303], ["Ga", 0.8333, 0.1667, 0.2303], ["N", 0.1667, 0.6667, 0.2445], ["N", 0.3333, 1.0, 0.2445], ["N", 0.1667, 0.1667, 0.2445], ["N", 0.3333, 0.5, 0.2445], ["N", 0.5, 0.8333, 0.2445], ["N", 0.5, 0.3333, 0.2445], ["N", 0.6667, 0.6667, 0.2445], ["N", 0.8333, 1.0, 0.2445], ["N", 0.6667, 0.1667, 0.2445], ["N", 0.8333, 0.5, 0.2445], ["N", 0.0, 0.8333, 0.2445], ["N", 1.0, 0.3333, 0.2445], ["H", 0.3333, 1.0, 0.2671], ["H", 0.1667, 0.1667, 0.2671], ["H", 0.3333, 0.5, 0.2671], ["H", 0.5, 0.8333, 0.2671], ["H", 0.6667, 0.6667, 0.2671], ["H", 0.6667, 0.1667, 0.2671], ["H", 0.8333, 0.5, 0.2671], ["H", 0.0, 0.8333, 0.2671], ["H", 1.0, 0.3333, 0.2671], ["O", 0.8241, 0.1815, 0.6614], ["N", 0.7011, 0.9684, 0.7781], ["O", 0.1294, 0.6022, 0.7154], ["O", 0.3384, 0.6619, 0.6638], ["O", 0.7453, 0.5412, 0.8424], ["N", 0.903, 0.8232, 0.775], ["Zr", 0.6434, 0.4932, 0.6871], ["Zr", 0.0001, 0.1372, 0.9317], ["O", 0.69, 0.3558, 0.6641], ["Zr", 0.4981, 0.8357, 0.6867], ["O", 0.517, 0.8496, 0.8352], ["N", 0.3342, 0.1617, 0.9578], ["Zr", 0.0849, 0.7136, 0.8808], ["O", 0.4379, 0.5462, 0.8313], ["N", 0.1601, 0.3171, 0.9552], ["N", 0.5775, 0.4092, 0.729], ["O", 0.9453, 0.0465, 0.7207], ["Zr", 0.6962, 0.5113, 0.9277], ["O", 0.6068, 0.6437, 0.7713], ["Zr", 0.4851, 0.9294, 0.8743], ["O", 0.1618, 0.8366, 0.6625], ["O", 0.3558, 0.976, 0.813], ["O", 0.1216, 0.3748, 0.841], ["La", 0.3398, 0.3673, 0.8654], ["O", 0.6496, 0.6543, 0.9034], ["Zr", 0.0062, 0.3355, 0.7995], ["O", 0.4929, 0.0061, 0.9595], ["Zr", 0.089, 0.9349, 0.751], ["O", 0.6649, 0.8441, 0.6616], ["O", 0.0881, 0.5321, 0.8995], ["Zr", 0.3675, 0.1585, 0.8064], ["O", 0.6885, 0.3545, 0.9555], ["O", 0.1271, 0.5293, 0.7859], ["O", 0.2128, 0.105, 0.7752], ["O", 0.6052, 0.1034, 0.8488], ["O", 0.8647, 0.3353, 0.8289], ["O", 0.5147, 0.5025, 0.9573], ["O", 0.9757, 0.1527, 0.7805], ["O", 0.2914, 0.7774, 0.8714], ["Zr", 0.3499, 0.3273, 0.9352], ["Zr", 0.8454, 0.9315, 0.8044], ["Zr", 0.3729, 0.2823, 0.7433], ["O", 0.6735, 0.9181, 0.717], ["O", 0.0257, 0.4995, 0.9609], ["O", 0.2433, 0.1405, 0.8423], ["Zr", 0.5244, 0.7019, 0.9295], ["O", 0.6492, 0.8082, 0.9607], ["La", 0.6972, 0.1764, 0.9267], ["O", 0.3975, 0.6737, 0.7204], ["O", 0.5713, 0.8725, 0.905], ["O", 0.9302, 0.7963, 0.7169], ["O", 0.3192, 0.1481, 0.6626], ["O", 0.4115, 0.9124, 0.716], ["Zr", 0.3109, 0.9968, 0.6886], ["Zr", 0.0808, 0.0138, 0.8686], ["O", 0.8489, 0.1463, 0.9583], ["Zr", 0.9754, 0.3789, 0.8701], ["Zr", 0.6621, 0.302, 0.7557], ["O", 0.1522, 0.8373, 0.9596], ["Zr", 0.2227, 0.5016, 0.6962], ["O", 0.2694, 0.3644, 0.7174], ["O", 0.9283, 0.9348, 0.9037], ["O", 0.5976, 0.2119, 0.799], ["O", 0.9981, 0.5129, 0.6643], ["O", 0.8487, 0.2923, 0.7694], ["O", 0.4658, 0.9755, 0.662], ["La", 0.9679, 0.6596, 0.8078], ["O", 0.8216, 0.6644, 0.9601], ["Zr", 0.978, 0.8214, 0.9351], ["O", 0.139, 0.7988, 0.7718], ["Zr", 0.8317, 0.1198, 0.7469], ["O", 0.5048, 0.3321, 0.8359], ["N", 0.0046, 0.8094, 0.8523], ["O", 0.9931, 0.9865, 0.9606], ["O", 0.935, 0.2284, 0.901], ["N", 0.8866, 0.6474, 0.9038], ["O", 0.7222, 0.2073, 0.722], ["Zr", 0.1093, 0.1853, 0.6935], ["O", 0.4304, 0.3622, 0.7843], ["O", 0.6699, 0.679, 0.7113], ["O", 0.5085, 0.3699, 0.906], ["O", 0.7743, 0.3438, 0.8841], ["O", 0.1828, 0.1913, 0.9027], ["Zr", 0.5608, 0.7812, 0.7537], ["O", 0.1729, 0.3468, 0.6623], ["Zr", 0.3302, 0.9993, 0.9376], ["Zr", 0.8173, 0.8715, 0.6931], ["O", 0.3426, 0.5067, 0.9109], ["O", 0.4648, 0.0639, 0.9028], ["O", 0.4568, 0.1559, 0.7518], ["O", 0.2179, 0.1011, 0.7156], ["O", 0.341, 0.6618, 0.9574], ["Zr", 0.2624, 0.7567, 0.7451], ["O", 0.1569, 0.9044, 0.9049], ["O", 0.7513, 0.5035, 0.7798], ["O", 0.7233, 0.7498, 0.8273], ["O", 0.0543, 0.585, 0.8456], ["N", 0.4132, 0.7956, 0.7771], ["Zr", 0.7975, 0.7184, 0.8689], ["O", 0.9871, 0.012, 0.6644], ["O", 0.5019, 0.4909, 0.6618], ["O", 0.9416, 0.0264, 0.8419], ["O", 0.842, 0.5251, 0.7145], ["La", 0.2959, 0.6488, 0.825], ["Zr", 0.5403, 0.9888, 0.8046], ["Zr", 0.7674, 0.6398, 0.7462], ["O", 0.0153, 0.3124, 0.7076], ["Zr", 0.0115, 0.6831, 0.6926], ["O", 0.1676, 0.8501, 0.7181], ["Zr", 0.5875, 0.5316, 0.811], ["Zr", 0.8476, 0.326, 0.6882], ["O", 0.8358, 0.6768, 0.6648], ["Zr", 0.1718, 0.5013, 0.9368], ["Zr", 0.6777, 0.3094, 0.8441]]}, "definitions": "The barrier for holes is the channel's valence edge less the insulator's, and that for electrons is the insulator's conduction edge less the channel's. By our own rule, the glass's valence edge passes over one filled level for every 20 anions, which in oxides usually puts it 0.2 to 0.7 eV under the highest, and with nitrogen can put it further. Its conduction edge passes over up to as many empty levels that are spread over fewer than ten atoms.", "run_times": ["r²SCAN and HSE06 on the channel's crystal (4 atoms): 11 s on 16 vCPUs (Intel Xeon).", "melt, quench and vibrations of the glass with PET-MAD, 6 runs (100 atoms): 1,982 to 2,131 s each on 4 vCPUs (AMD EPYC).", "r²SCAN relaxation of the glass in the DFT code, 6 runs (100 atoms): 198 to 574 s each on 16 vCPUs (AMD EPYC, Intel Xeon).", "levels of the glass in the DFT code, once with HSE06 and twice with dielectric-dependent PBE0, 6 runs (100 atoms): 245 to 696 s each on 16 vCPUs (AMD EPYC, Intel Xeon).", "melt and quench of the insulator on the channel with PET-MAD, 10 runs (282 atoms): 666 to 2,297 s each on 16 vCPUs (AMD EPYC, Intel Xeon).", "r²SCAN relaxation of the stack in the DFT code, 10 runs (372 atoms): 451 to 1,053 s each on 16 vCPUs (AMD EPYC, Intel Xeon)."]}